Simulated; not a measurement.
{"formula": "Ca2NiIrZn", "space_group": "Imm2", "property": "orbital make-up of the electronic states", "method": {"name": "r²SCAN, with Löwdin's projections of the states", "program": "our DFT code", "known_error": "In our tests on 61 crystals, our DFT code and VASP agreed within 0.05 eV on a centre and 1 point on a share nine times in ten, but another choice of orbitals often changes a share by 10 to 60% of itself, and typically moves a centre by 0.1 eV, or by 0.3 for an early metal's d and 0.7 for a metal's p."}, "notes": ["Our DFT code projects the states on free atoms' orbitals, made orthogonal by Löwdin's method, and our own script averages over energy, so counts and shares are approximate.", "A shell's centre is the mean energy of the middle 80% of its filled states, over all its element's atoms, and its marks are the means around their 10% and 90% points. Its count includes its share of the bonds, so a formally empty shell has one too.", "In our tests against measurement (in arXiv:1505.05245 and arXiv:2007.11150), r²SCAN put the d states of Zn and Cd 1.6 to 3.2 eV too high.", "Energies are from the Fermi level, and states are counted down to −12 eV, or −17 for Zn 3d. A shell may have gaps between its marks, so its centre is a mean and needn't be a level. Weight in a distant band can pull a mark far out, and the centre too.", "Densities of states are of both spins, and are converged to about 5%, except beside narrow peaks and in dips. Those at the Fermi level are averaged over about 0.1 eV, so beside a steep edge they take in its tail.", "The rest of the states lies in shells that aren't named, such as most elements' outer s, or in no orbital, as between the atoms. Most metals' empty p shells aren't projected on, so their neighbours' counts and shares take in part of that weight.", "The empty d shell of Ca is projected on for the shares, and not for the counts.", "The d shell of Ca is wide enough to take in part of the neighbours' states, so its weight at the Fermi level can be too high.", "These states are calculated without spin–orbit coupling, which would split Ir 5d."], "structure": {"cell": {"a": 4.161, "b": 8.76, "c": 5.346}, "sites": [["Ca", "4d", 0, 0.2997, 0], ["Ni", "2a", 0, 0, 0.2635], ["Ir", "2a", 0, 0, 0.7241], ["Zn", "2b", 0, 0.5, 0.4985]], "relaxed_in": "r²SCAN", "starting_structure": "a calculated one from the Open Quantum Materials Database"}, "values": {"filled_shells": {"Ni 3d": {"electrons_per_atom": 9.1, "centre_eV": -1.46, "lower_mark_eV": -2.6, "upper_mark_eV": -0.6}, "Ir 5d": {"electrons_per_atom": 8.7, "centre_eV": -2.25, "lower_mark_eV": -3.4, "upper_mark_eV": -0.9}, "Zn 3d": {"electrons_per_atom": 10.0, "centre_eV": -7.19, "lower_mark_eV": -7.3, "upper_mark_eV": -7.1}}, "states_at_the_fermi_level_per_eV_per_atom": 0.39, "mean_states_per_eV_per_atom_in_ranges_from_the_fermi_level": {"−1.5 to 0 eV": 1.23, "−0.3 to 0 eV": 0.42, "0 to 0.3 eV": 0.44, "0 to 1.5 eV": 0.51}, "shares_at_the_fermi_level_percent": {"Ni 3d": 23, "Ir 5d": 21, "Ca 3d": 19, "Zn 3d": 1, "the rest": 37}, "states_at_the_fermi_level_per_eV_per_atom_of_its_element": {"Ca 3d": 0.19, "Ni 3d": 0.44, "Ir 5d": 0.4, "Zn 3d": 0.012}}, "ground_state": {"method": "r²SCAN", "program": "our DFT code", "energy_above_hull_meV_per_atom": 1, "magnetic_order": "none"}, "notes_on_the_results": {"notes": ["Within 1.5 eV of the Fermi level the density of states, per eV and atom and averaged over about 0.1 eV, is highest (3.23) at −1.30 eV. It stays above half of that from −1.58 to −1.12 eV, which reaches beyond those 1.5 eV. Within 1.5 eV of the Fermi level it is lowest (0.37) at −0.05 eV."]}, "run_times": {"this_property": ["Our DFT code, r²SCAN single point with density of states, 2 runs (5 atoms, 10×10×10 k-mesh, 18×18×18 k-mesh for the density of states): 33 to 47 s each on 16 vCPUs (AMD EPYC).", "Of these, the runs added for the analysis of the shells (methods run: r²SCAN) used 13 vCPU-minutes.", "Of these, the runs added for the analysis of the Fermi level (methods run: r²SCAN) used 8.8 vCPU-minutes.", "A calculation may also rest on runs that weren't added for it."]}}